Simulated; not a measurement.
{"formula": "MgCu2", "space_group": "Fd-3m", "property": "sound speeds, the Debye temperature, and rough estimates of the thermal conductivity", "method": {"name": "Christoffel's equation for sound, starting from the crystal as relaxed in rev-vdW-DF2", "program": "VASP 6.6.1", "run_in": "rev-vdW-DF2", "by_quantity": ["Debye temperature, longitudinal speed of sound, transverse speed of sound: rev-vdW-DF2, from the elastic constants"], "in_general": "The elastic constants, from strained cells in the ground state's own method, give the speeds and the Debye temperature. Cahill's model gives the conductivity of a glass, and Slack's formula a rough one for the crystal, with no scattering calculated and the anharmonicity guessed from Poisson's ratio. In our test on 51 measured crystals, with r²SCAN's elastic constants, Slack's was typically off by a factor of 2.6, either way. The ground state's own program gives the stresses. Our own scripts fit the elastic constants to them, and apply the published formulas.", "as_run": ["The strained cells have a Gaussian smearing of 0.1 eV, on a k-mesh whose supercell is about 100 Å across."]}, "structure": {"origin_choice": 2, "cell": {"a": 7.011}, "sites": [["Mg", "8a", 0.125, 0.125, 0.125], ["Cu", "16d", 0.5, 0.5, 0.5]], "relaxed_in": "rev-vdW-DF2", "starting_structure": "a measured one from the Crystallography Open Database"}, "values": {"longitudinal_sound_speed_of_a_polycrystal_in_km/s": 4.96, "shear_sound_speed_of_a_polycrystal_in_km/s": 2.53, "Debye_mean_of_the_sound_speeds_in_km/s": 2.82, "highest_sound_speed_in_any_direction_in_km/s": 5.13, "lowest_sound_speed_in_any_direction_in_km/s": 2.2, "acoustic_impedance_of_a_polycrystal_in_MRayl": 28.9, "Debye_temperature_from_the_elastic_constants_in_K": 346, "least_lattice_thermal_conductivity_at_300_K_by_Cahill's_model_in_W/(m_K)": 0.85, "lattice_thermal_conductivity_at_300_K_by_Slack's_formula_in_W/(m_K)": null}, "notes_on_the_results": {"notes": ["Sound, from the elastic constants by VASP's rev-vdW-DF2: in a polycrystal 4.96 km/s lengthwise and 2.53 in shear, from a bulk modulus of 93.6 GPa, a shear modulus of 37.4 GPa and a density of 5.84 g/cm³. Its acoustic impedance is 28.9 MRayl.", "The three waves' speeds in km/s are 4.74, 2.78 and 2.78 along a. Over all directions they range from 2.20 to 5.13.", "Debye temperature: 346 K, from a mean speed of 2.82 km/s, which is over the single crystal's directions and weights the slowest waves most.", "Cahill's model gives 0.85 W/(m K) at 300 K for the conductivity that its lattice would have as a glass, which is roughly the least that it could have.", "In rev-vdW-DF2 it is a metal, whose electrons carry and scatter heat, so Slack's estimate is left out.", "The strained cells have a Gaussian smearing of 0.1 eV, on a k-mesh whose supercell is about 100 Å across. A Gaussian smearing of 0.1 eV, as here, can hide a softness that comes from flat bands at the Fermi level, and this calculation tests neither that width nor its k-mesh."]}, "run_times": {"this_calculation": ["The learned potential PET-OMat, finite-difference Hessian to precondition DFT's relaxation, 2 runs (6 atoms): 7 to 8 s each on 4 vCPUs (AMD EPYC).", "VASP, rev-vdW-DF2 relaxation in a fixed cell for the elastic constants, 2 runs (6 atoms, 21×21×21 k-mesh): 33 min (3 steps) and 42 min (2 steps) on 16 vCPUs.", "Together these used 20 vCPU-hours."]}}